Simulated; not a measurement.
{"formula": "YAlO3", "space_group": "Pnma", "property": "core-level shift in X-ray photoemission", "of": {"line": "O 1s", "reference": "IrO₂, in space group 136"}, "method": {"name": "r²SCAN without spin–orbit coupling, with a core electron taken out of one atom in a supercell of 80 atoms, and the valence electrons relaxed (ΔSCF). Our own script subtracts the reference crystal's result", "program": "VASP 6.6.1, with our DFT code and pydefect 0.10.1 for a charged supercell's images", "known_error": "In our tests on 16 lines of oxides with a gap, 11 shifts were 0.4 to 1.5 eV above the measured ones, by 1.1 on average, and the others, which were Ti's and those of the narrow-gap Bi₂O₂Se, were up to 0.8 below them."}, "notes": ["The hole leaves the supercell charged. The screening part includes a correction of +0.58 eV for its periodic images, with the electrons' permittivity of 3.8 to 3.9 that our DFT code gives in r²SCAN.", "Counted from the valence band's top, as the known error's measurements of such crystals are too, a shift tells as much of that top as of the atom's charge. Counted from the Fermi level, as most spectra are, the line would lie higher by up to that top's real distance from the conduction band. The top is r²SCAN's, whose error differs between kinds of state, so a small shift between two crystals with unlike tops may be the functional's.", "The sites of O are numbered as the structure lists them, and a value without a site is the mean over its atoms.", "A positive shift is a higher binding energy than the reference's. The initial-state part is from the level's depth in the ground state, and the screening part is positive where the hole is screened less well than in the reference. Satellites, vibrations and surfaces are left out.", "The level's depth is from the crystal's own cell, and the screening part from two runs of the supercell with the same settings, with the hole and without. There the hole's atom is a species of its own, and the others may have softer PAW files.", "The reference was calculated at its measured structure.", "The remaining notes are on the crystal's structure and ground state.", "The gap in r²SCAN is typically 20 to 30% too narrow, by our tests."], "values": {"binding_energy_from_the_valence_band_top_eV": 528.07, "binding_energy_shift_eV": -1.93, "initial_state_part_eV": -4.05, "screening_part_eV": 2.13, "binding_energy_from_the_valence_band_top_by_site_eV": {"O1": 528.09, "O2": 528.07}, "binding_energy_shift_by_site_eV": {"O1": -1.91, "O2": -1.93}, "initial_state_part_by_site_eV": {"O1": -4.06, "O2": -4.05}, "screening_part_by_site_eV": {"O1": 2.15, "O2": 2.12}, "counted_from": "the valence band's top", "reference_counted_from": "the Fermi level"}, "structure": {"cell": {"a": 5.326, "b": 7.378, "c": 5.18}, "sites": [["Y", "4c", 0.0528, 0.25, 0.4879], ["Al", "4a", 0, 0, 0], ["O", "4c", 0.4783, 0.25, 0.584], ["O", "8d", 0.2066, 0.5443, 0.7063]], "relaxed_in": "r²SCAN", "starting_structure": "a calculated one from the Materials Project"}, "ground_state": {"method": "r²SCAN", "program": "our DFT code", "energy_above_hull_meV_per_atom": 0, "magnetic_order": "none"}, "run_times": {"this_property": ["Our DFT code, r²SCAN DFPT permittivity and Born charges with their ground state (20 atoms, 54 k-points, 54-point k-mesh for the density and further k-points of its own for the field's response): 7 s on 16 vCPUs (AMD EPYC).", "pydefect, image-charge correction: 2 s on 4 vCPUs (AMD EPYC).", "Its runs, timed or not, include those on its reference."]}}